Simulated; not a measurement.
{"material": "amorphous ZrO₂", "defect": "Ti in place of Zr", "method": "These results are calculated by density functional theory, in the hybrid HSE06 unless a key names another functional. The film is modelled by 6 periodic cells, with no surface, which were chosen from 12 for a low energy and a wide gap. First the learned potential PET-MAD-S 1.6 quenched them from the melt at about 70 K/ps, with springs to keep hot anions from pairing. r²SCAN then aged each by keeping whichever of over 100 local disturbances lowered it, and r²SCAN+rVV10 relaxed it to zero stress. Plain r²SCAN then relaxed its atoms once more. Each site is a random Zr atom of a cell. The film only relaxes about the defect, and isn't melted or annealed with it, so an impurity that was there during growth may be bonded otherwise. Our plane-wave PAW DFT code relaxed each charge at fixed volume and spin, first in r²SCAN (500 eV) from distorted starts and from the neighbouring charges' structures, and then in HSE06 (450 eV) from the best of those, at Γ. Spin–orbit coupling and zero-point motion are left out. Charged cells have Kumagai and Oba's correction, and vertical levels that of Gake et al., both in our own code, with the film's dielectric constants from perturbation theory in r²SCAN, at Γ in one to three of its cells.", "known_error": "In our tests, mostly on vacancies, H and main-group guests in oxides and nitrides, a site's thermodynamic level in HSE06 moved by 0.05 eV in VASP at the same structures (root mean square), by 0.2 in a cell four times as large, and by 0.2 with 60% more starts, which moved a mean of six sites by 0.1. Most hardly moved, and a few by 1 eV or more. Those starts moved HSE06's vertical levels by 0.4 eV, and formation energies in both HSE06 and r²SCAN by 0.2, apart from two sites in Si₃N₄. Where we compared them, HSE06's gaps of such cells lay from about 1.5 eV under measured ones (SiO₂ and AlN) to about 1 over (Nb₂O₅), so whether a level near an edge is in a real film's gap isn't settled.", "check_against_measurements": "In HSE06, eleven vertical levels in amorphous oxides were 0.9 eV from measured absorption, photoemission and detrapping energies (root mean square), which misses our bar of 0.6, though an absorption also has the attraction that these leave out. The error in a change was 1.2 eV, against 2.1 for predicting none. HSE06's thermodynamic levels in two silicate glasses failed against redox potentials in melts: under 80% of pairs were in order, and changes were worse than predicting none. A melt compensates each charge and these cells don't, and the errors follow the defect's charge, by about 1 eV for each unit.", "definitions": "A level is the Fermi level at which two relaxed charges are equal in energy, whatever barrier lies between them. A vertical level keeps the atoms of its first charge, and has no attraction between electron and hole. Each method's edges are its own highest filled and lowest empty levels of the same cell with nothing added. They can be tail states, and they and the film's own traps can lie on the miscoordinated atoms that a fast quench leaves. U is the level at which a charge gains an electron less that at which it loses one. It is given only at sites where every carrier is on or beside the defect, and the spin on the Ti changes in both steps with no bond between anions made or broken, so its mean needn't be the difference of the mean levels. A carrier counts as spread if under about half of it lies in a sphere of 15 atoms' volume. So small a cell can't hold a shallow, hydrogen-like state. A state with no unpaired electron is spin-restricted. Each method has its own state of each charge, which is the lowest that it found, except that one with a spread carrier has to be 0.7 eV lower to count, and one with a carrier trapped elsewhere 0.5 eV. Charges that weren't tried can be lower, as the film itself can trap further carriers. A bond is any contact within 0.45 Å of the covalent radii's sum that no third atom bridges at over 80°. Formation energies have the Fermi level at the method's own valence edge, and exchange atoms with ω-Ti and ω-Zr. They leave out what the glass itself gained, where undoing the defect shows a gain. If the Ti held all the change, its formal valence would be the charge plus 4. An atom's spin or share is that in its Voronoi cell.", "charges_tried": ["+1", "0", "−1", "−2"], "site": "1 of 6", "place_angstrom": [3.02, 6.83, 7.28], "bonds_of_the_Zr_that_was_there_in_r2scan": "O at 2.02, O at 2.07, O at 2.09, O at 2.14, O at 2.18, O at 2.41, O at 2.50 Å", "the_host_cells_atoms_by_number_of_bonds_in_r2scan": {"O": {"2": 1, "3": 48, "4": 23}, "Zr": {"5": 1, "6": 12, "7": 23}}, "structure_before_relaxing_made_from_the_r2scan_host": {"lattice_angstrom": [[10.781, -0.243, 0.271], [-0.239, 11.402, 0.036], [0.272, 0.034, 10.858]], "positions_angstrom": {"O1": [11.08, 0.84, 10.55], "O2": [0.97, 1.37, 7.25], "O3": [10.12, 6.13, 8.56], "O4": [5.57, 4.63, 1.1], "O5": [1.54, 9.35, 1.35], "O6": [9.0, 8.12, 9.72], "O7": [5.75, 11.24, 7.45], "O8": [2.54, 5.81, 5.42], "O9": [9.94, 6.13, 0.72], "O10": [10.01, 3.56, 1.99], "O11": [0.52, 10.02, 9.43], "O12": [8.1, 4.27, 5.64], "O13": [11.04, 8.69, 3.85], "O14": [5.45, 4.95, 3.89], "O15": [10.36, 9.97, 7.36], "O16": [4.99, 7.62, 0.93], "O17": [-0.52, 7.84, 6.15], "O18": [5.62, 1.86, 1.36], "O19": [8.41, 4.07, 10.84], "O20": [6.07, 11.73, 3.92], "O21": [2.15, 5.17, 8.2], "O22": [10.06, 2.67, 4.63], "O23": [7.68, 6.67, 6.72], "O24": [0.89, 3.88, 10.21], "O25": [4.41, 1.62, 6.08], "O26": [2.54, 5.73, 0.32], "O27": [3.29, 10.88, 4.7], "O28": [9.12, -0.2, 4.6], "O29": [1.23, 0.35, 2.14], "O30": [2.76, -0.11, 10.47], "O31": [3.28, 3.02, 0.6], "O32": [5.83, 7.79, 3.59], "O33": [5.27, 1.02, 9.83], "O34": [-0.43, 5.56, 4.37], "O35": [0.93, 6.89, 2.11], "O36": [8.14, 5.87, 2.97], "O37": [4.39, 6.22, 8.71], "O38": [1.71, 8.08, 8.19], "O39": [9.53, 9.22, 1.45], "O40": [6.79, 6.54, 9.44], "O41": [3.18, 8.34, 5.77], "O42": [7.19, 1.91, 5.92], "O43": [7.02, 2.24, 8.62], "O44": [8.09, 4.61, 8.17], "O45": [1.83, 4.36, 2.76], "O46": [7.95, 9.43, 6.35], "O47": [5.34, 3.95, 9.29], "O48": [3.11, 2.7, 8.68], "O49": [8.62, 0.52, 7.54], "O50": [9.14, 12.41, 2.06], "O51": [3.34, 8.42, 10.37], "O52": [5.46, 3.86, 6.73], "O53": [7.6, 7.27, 0.99], "O54": [1.35, 13.51, 4.16], "O55": [4.26, 8.84, 8.1], "O56": [7.71, 1.47, 0.09], "O57": [8.6, 8.17, 4.15], "O58": [2.2, 3.26, 6.22], "O59": [4.01, -0.4, 2.04], "O60": [6.9, -1.09, 1.78], "O61": [2.76, 11.06, 7.49], "O62": [4.19, 2.66, 3.62], "O63": [8.66, 10.75, 9.94], "O64": [9.89, 2.33, 8.91], "O65": [3.8, 6.16, 2.57], "O66": [6.35, 9.64, 9.93], "O67": [5.17, 6.74, 6.21], "O68": [7.3, 2.79, 3.3], "O69": [0.91, -0.24, 4.74], "O70": [3.38, 8.62, 3.16], "O71": [10.54, 3.9, 6.92], "O72": [5.75, 9.67, 5.21], "Zr73": [6.19, 6.28, 2.16], "Zr74": [4.95, 2.17, 7.93], "Zr75": [7.76, 9.18, 0.33], "Zr76": [7.16, 0.15, 9.12], "Zr77": [8.75, 6.02, 10.06], "Zr78": [9.77, 7.43, 2.54], "Zr79": [0.27, 10.77, 0.55], "Zr80": [10.62, 0.96, 3.77], "Zr81": [2.57, 9.82, 9.11], "Zr82": [2.13, -1.22, 3.24], "Zr83": [5.73, 3.05, 4.8], "Zr84": [5.13, 9.99, 3.16], "Zr85": [10.4, 0.12, 8.64], "Zr86": [6.22, 5.5, 7.68], "Zr87": [3.86, 4.08, 2.33], "Zr88": [1.07, 3.33, 8.03], "Zr89": [9.64, 2.4, 0.26], "Zr90": [5.27, 7.92, 9.79], "Zr91": [7.38, -0.11, 5.74], "Zr92": [3.96, 6.89, 4.46], "Zr93": [7.01, 7.96, 5.35], "Zr94": [8.51, 2.8, 7.26], "Zr95": [2.76, 7.63, 1.37], "Zr96": [10.51, 8.19, 8.39], "Zr97": [3.4, 4.5, 9.7], "Zr98": [1.14, 4.1, 4.72], "Zr99": [0.68, 5.1, 1.08], "Zr100": [4.07, 1.07, 11.47], "Zr101": [4.12, 10.05, 6.43], "Zr102": [8.82, 4.11, 3.72], "Zr103": [6.63, 3.13, 10.69], "Zr104": [2.4, 1.22, 5.74], "Zr105": [7.3, 1.0, 2.21], "Zr106": [9.49, 5.68, 6.56], "Zr107": [9.9, 9.42, 5.4], "Ti108": [3.02, 6.83, 7.28]}}, "gap_in_hse06_ev": 5.28, "gap_in_r2scan_ev": 4.11, "levels": [{"charges": "+1/0", "above_valence_edge_in_hse06_ev": 1.01, "below_conduction_edge_in_hse06_ev": 4.27, "above_valence_edge_in_r2scan_ev": 0.2, "notes_on_hse06": ["Here the spin changes on the atoms beside the Ti, and hardly on the Ti itself."]}, {"charges": "0/−1", "above_valence_edge_in_hse06_ev": 3.62, "below_conduction_edge_in_hse06_ev": 1.66, "above_valence_edge_in_r2scan_ev": 3.15}, {"charges": "−1/−2", "above_valence_edge_in_hse06_ev": 4.93, "below_conduction_edge_in_hse06_ev": 0.35, "above_valence_edge_in_r2scan_ev": 4.07}], "vertical_levels": [{"from_charge": "+1", "to_charge": "0", "above_valence_edge_in_hse06_ev": 2.72, "below_conduction_edge_in_hse06_ev": 2.56}, {"from_charge": "0", "to_charge": "−1", "above_valence_edge_in_hse06_ev": 4.78, "below_conduction_edge_in_hse06_ev": 0.5}, {"from_charge": "−1", "to_charge": "0", "above_valence_edge_in_hse06_ev": 2.45, "below_conduction_edge_in_hse06_ev": 2.83}, {"from_charge": "−2", "to_charge": "−1", "above_valence_edge_in_hse06_ev": 3.92, "below_conduction_edge_in_hse06_ev": 1.36}], "u_by_charge_in_hse06_ev": {"−1": 1.31}, "states_in_hse06": [{"charge": "+1", "unpaired_electrons": 1, "carriers": "on or beside the defect", "lowest_of_the_charges_tried_at_fermi_levels": "below 1.01 eV", "formation_energy_in_r2scan_ev": 1.17, "correction_included_in_hse06_ev": -0.04, "bonds_of_the_added_Ti": "O at 1.84, O at 1.84, O at 1.91, O at 1.91, O at 2.15 Å", "atoms_with_most_spin": [{"atom": "O41", "spin": 0.66, "from_the_added_atom_angstrom": 2.1, "bonds": "Zr at 2.14, Ti at 2.15, Zr at 2.28 Å"}, {"atom": "O67", "spin": 0.33, "from_the_added_atom_angstrom": 2.7, "bonds": "Zr at 2.07, Zr at 2.22, Zr at 2.25 Å"}], "other_minima": [{"uncorrected_energy_over_this_in_hse06_ev": 0.61, "unpaired_electrons": 1}], "unpaired_electrons_tried_in_either_method": [1], "starts": {"HSE06": 4, "r²SCAN": 10}, "largest_force_ev_per_angstrom": 0.021, "relaxed_positions_of_atoms_that_moved_over_0.15_angstrom": {"O7": [5.9, 11.26, 7.49], "O8": [2.61, 5.86, 5.56], "O14": [5.86, 5.42, 4.15], "O22": [10.17, 2.68, 4.5], "O25": [4.23, 1.19, 6.43], "O26": [2.63, 5.57, 0.42], "O32": [5.84, 7.96, 3.53], "O36": [8.32, 5.91, 2.89], "O37": [4.25, 6.28, 8.52], "O38": [1.73, 7.9, 8.05], "O41": [3.51, 8.23, 6.07], "O51": [3.25, 8.21, 10.34], "O55": [4.4, 9.24, 8.32], "O61": [2.43, 10.69, 7.33], "O62": [4.36, 3.13, 3.8], "O65": [3.87, 6.06, 2.67], "O67": [5.26, 6.97, 6.2], "O70": [3.35, 8.52, 3.27], "Zr81": [2.55, 9.68, 9.06], "Zr83": [6.04, 3.46, 4.78], "Zr87": [3.74, 4.04, 2.2], "Zr101": [4.24, 10.33, 6.57], "Zr102": [8.95, 4.16, 3.64], "Zr104": [2.3, 1.09, 5.81], "Ti108": [2.81, 6.62, 7.31]}}, {"charge": "0", "unpaired_electrons": 0, "lowest_of_the_charges_tried_at_fermi_levels": "above 1.01 eV and below 3.62 eV", "formation_energy_in_r2scan_ev": 1.37, "bonds_of_the_added_Ti": "O at 1.86, O at 1.89, O at 1.91, O at 1.92, O at 2.05 Å", "unpaired_electrons_tried_in_either_method": [0], "starts": {"HSE06": 1, "r²SCAN": 10}, "largest_force_ev_per_angstrom": 0.034, "relaxed_positions_of_atoms_that_moved_over_0.15_angstrom": {"O8": [2.6, 5.83, 5.59], "O37": [4.27, 6.32, 8.44], "O41": [3.38, 8.19, 6.03], "O55": [4.39, 9.13, 8.3], "O67": [5.49, 6.7, 5.99], "Ti108": [2.79, 6.69, 7.3]}}, {"charge": "−1", "unpaired_electrons": 1, "carriers": "on or beside the defect", "lowest_of_the_charges_tried_at_fermi_levels": "above 3.62 eV and below 4.93 eV", "formation_energy_in_r2scan_ev": 4.52, "correction_included_in_hse06_ev": 0.15, "bonds_of_the_added_Ti": "O at 1.95, O at 1.99, O at 2.00, O at 2.07, O at 2.12 Å", "atoms_with_most_spin": [{"atom": "Ti108", "spin": 0.89}], "other_minima": [{"uncorrected_energy_over_this_in_hse06_ev": 0.2, "unpaired_electrons": 1}], "unpaired_electrons_tried_in_either_method": [1], "starts": {"HSE06": 2, "r²SCAN": 8}, "largest_force_ev_per_angstrom": 0.029, "relaxed_positions_of_atoms_that_moved_over_0.15_angstrom": {"O37": [4.29, 6.28, 8.52], "O41": [3.3, 8.24, 5.91], "O55": [4.36, 9.09, 8.25], "O67": [5.45, 6.73, 6.01], "Ti108": [2.72, 6.69, 7.23]}}, {"charge": "−2", "unpaired_electrons": 2, "carriers": "on or beside the defect", "lowest_of_the_charges_tried_at_fermi_levels": "above 4.93 eV", "formation_energy_in_r2scan_ev": 8.6, "correction_included_in_hse06_ev": 0.44, "bonds_of_the_added_Ti": "O at 2.04, O at 2.09, O at 2.14, O at 2.14, O at 2.19 Å", "atoms_with_most_spin": [{"atom": "Ti108", "spin": 1.52}, {"atom": "Zr92", "spin": 0.14, "from_the_added_atom_angstrom": 2.8, "bonds": "O at 2.01, O at 2.04, O at 2.07, O at 2.10, O at 2.32, O at 2.37, O at 2.60 Å"}], "other_minima": [{"uncorrected_energy_over_this_in_hse06_ev": 0.06, "unpaired_electrons": 2}, {"uncorrected_energy_over_this_in_hse06_ev": 0.52, "unpaired_electrons": 0}], "unpaired_electrons_tried_in_either_method": [0, 2], "starts": {"HSE06": 3, "r²SCAN": 13}, "largest_force_ev_per_angstrom": 0.019, "relaxed_positions_of_atoms_that_moved_over_0.15_angstrom": {"O8": [2.48, 5.69, 5.26], "O21": [2.04, 5.07, 8.28], "O37": [4.33, 6.26, 8.55], "O55": [4.37, 9.1, 8.24], "O67": [5.45, 6.75, 6.03], "Ti108": [2.72, 6.68, 7.14]}}]}